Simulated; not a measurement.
{"formula": "Ca2Ir3ZnGe4", "space_group": "P-4m2", "property": "relaxed structure and formation energy", "method": {"name": "r²SCAN", "program": "dft", "known_error": "On alloys and other crystals with few anions or none in our tests, it missed measured formation enthalpies by 0.05 eV per atom and volumes by 1.5% on average. Its competing phases and elements may have used any of our builds. Put on one zero, their energies agreed within 0.13 meV per atom in nine of ten, but about one magnetic run in fifty ended in another state."}, "notes": ["A learned potential took the relaxation's first steps, and DFT finished it. No distortion of lower symmetry was looked for, except any that an order of spins or orbitals brings, so the crystal may be unstable against one.", "The values with spin–orbit coupling rest on a further run, with no atom moved. All the others leave it out.", "The hull is built from a list of measured and predicted phases of these elements, in the same method. Most of those were relaxed by a learned potential and then loosely by DFT, which in a few left the potential's cell as it was.", "In our tests the cohesive energies of 22 transition metals missed by 0.4 eV per atom on average, and a compound carries its elements' errors in proportion.", "The states at the Fermi level are averaged over about 0.1 eV.", "A label such as Ir1 counts that element's sites, in the structure's order.", "The formation energy is relative to fcc Ca, fcc Ir, hcp Zn and diamond Ge.", "Our list of phases has no other structure of this formula, so none was compared."], "structure": {"cell": {"a": 4.181, "c": 10.412}, "sites": [["Ca", "2g", 0, 0.5, 0.2533], ["Ir", "1a", 0, 0, 0], ["Ir", "2g", 0, 0.5, 0.627], ["Zn", "1b", 0.5, 0.5, 0], ["Ge", "1c", 0.5, 0.5, 0.5], ["Ge", "1d", 0, 0, 0.5], ["Ge", "2g", 0, 0.5, 0.8621]], "relaxed_in": "r²SCAN", "before_relaxation": {"source": "a calculated one from the Alexandria database", "space_group": "P-4m2", "cell": {"a": 4.232, "c": 10.46}, "sites": [["Ca", "2g", 0, 0.5, 0.2539], ["Ir", "1a", 0, 0, 0], ["Ir", "2g", 0, 0.5, 0.6267], ["Zn", "1b", 0.5, 0.5, 0], ["Ge", "1c", 0.5, 0.5, 0.5], ["Ge", "1d", 0, 0, 0.5], ["Ge", "2g", 0, 0.5, 0.8624]]}}, "values": {"formation_energy_eV_per_atom": -0.565, "energy_above_hull_meV_per_atom": 86, "cohesive_energy_eV_per_atom": 4.82, "band_gap_eV": 0.0, "states_at_fermi_level_per_eV_per_atom": 0.52, "unenhanced_sommerfeld_coefficient_mJ_per_K2_per_mol_of_atoms": 1.23, "density_g_per_cm3": 9.24, "volume_Å3_per_atom": 18.2, "magnetic_order": "none", "formation_energy_with_spin_orbit_eV_per_atom": -0.558, "band_gap_with_spin_orbit_eV": 0.0, "states_at_fermi_level_with_spin_orbit_per_eV_per_atom": 0.49, "dimensions_of_bonding": 3, "is_polar": false, "nearest_neighbours_Å": {"Ir–Ge": 2.45, "Zn–Ge": 2.54, "Ca–Ge": 3.19}, "neighbours": {"Ca": "8 Ge (4 at 3.19 and 4 at 3.31 Å), 6 Ir (4 at 3.21 and 2 at 3.37 Å) and 2 Zn at 3.37 Å", "Ir1": "4 Ge at 2.54 Å, 4 Zn at 2.96 Å and 4 Ca at 3.37 Å", "Ir2": "5 Ge (1 at 2.45 and 4 at 2.47 Å) and 4 Ca at 3.21 Å", "Zn": "4 Ge at 2.54 Å, 4 Ir at 2.96 Å and 4 Ca at 3.37 Å", "Ge1 and Ge2": "4 Ir at 2.47 Å, 4 Ge at 2.96 Å and 4 Ca at 3.31 Å [distorted cuboctahedron]", "Ge3": "3 Ir (1 at 2.45 and 2 at 2.54 Å), 2 Zn at 2.54 Å and 4 Ca at 3.19 Å"}, "shortest_distances_of_other_pairs_Å": {"Ir–Ir": 3.97}, "lowest_mixture_of_other_formulas": [{"formula": "CaIr2Ge2", "space_group": "I4/mmm", "share_of_atoms": 0.642, "formation_energy_eV_per_atom": -0.736, "structure_is_from": "the Materials Project"}, {"formula": "CaZnGe", "space_group": "P6_3/mmc", "share_of_atoms": 0.179, "formation_energy_eV_per_atom": -0.624, "structure_is_from": "the Materials Project"}, {"formula": "CaIr3Ge7", "space_group": "R-3c", "share_of_atoms": 0.131, "formation_energy_eV_per_atom": -0.423, "structure_is_by_analogy": true}, {"formula": "Ir2Zn11", "space_group": "I-43m", "share_of_atoms": 0.048, "formation_energy_eV_per_atom": -0.225, "structure_is_from": "the Materials Project"}], "energy_above_that_mixture_meV_per_atom": 86}, "notes_on_the_results": {"notes": ["No lower state came from starting with parallel or opposed spins."]}, "run_times": {"relaxation_and_ground_state": ["The learned potential PET-MAD, first guess at the structure, which DFT may not use (10 atoms): 10 s on 4 vCPUs (Intel Xeon).", "r²SCAN single point, 8 runs (10 atoms): from 11 s (196 k-points, light settings) to 31 s (196 k-points, spin-polarised, light settings) on 4 vCPUs (Intel Xeon), summing to 3.0 min.", "r²SCAN single point, 3 runs (20 atoms, spin-polarised, light settings): from 13 s (100 k-points) to 25 s (128 k-points) on 16 vCPUs, summing to 59 s.", "r²SCAN relaxation (10 atoms, 200 k-points, 5 steps): 34 s on 4 vCPUs (Intel Xeon).", "r²SCAN single point with band energies (10 atoms, 256 k-points, bands at 126 k-points): 11 s on 16 vCPUs (AMD EPYC).", "r²SCAN single point with density of states (10 atoms, 147 k-points, 1,176-point k-mesh for the density of states): 34 s on 4 vCPUs (Intel Xeon).", "r²SCAN+SOC single point with density of states (10 atoms, 147 k-points, 1,176-point k-mesh for the density of states): 30 s on 16 vCPUs (AMD EPYC).", "Together these used 44 vCPU-minutes."]}}